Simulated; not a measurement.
{"formula": "MgTcBr6", "space_group": "P-31m", "property": "refractive index and optical absorption", "method": {"name": "r²SCAN+rVV10 by independent particles, moved to HSE06's gap, without excitons, local fields, phonons or spin–orbit coupling", "program": "dft", "known_error": "We have no test on magnets, and in our tests on 54 other crystals with direct gaps over 1.2 eV, it missed the refractive index measured below the gap by 3% on average."}, "notes": ["In a magnet one shift for all transitions is crude, and those within an ion's own shell, which colour many such crystals, are missing. Local fields would lower the index and the absorption most for light polarised perpendicular to its chains.", "The onsets share the error of HSE06's gap. In our one test on a magnet of a 4d or 5d metal HSE06's gap was about 2 eV wider than the measured one, and in 44 magnetic insulators of 3d metals it missed by 0.7 eV on average.", "The remaining notes are on the crystal's structure and ground state.", "Without a U, the gap in r²SCAN+rVV10 of a compound with moments on an open d shell can be several times too narrow.", "r²SCAN+rVV10 can choose the wrong magnetic order, or give one to a crystal that really has none."], "caution": "Some of these results are doubtful; see the notes after them.", "values": {"refractive_index_at_long_wavelengths": 2.14, "electronic_permittivity": 4.57, "refractive_index_at_589_nm": 2.31, "refractive_index_at_589_nm_by_polarisation": {"across c": 2.28, "along c": 2.39}, "birefringence_at_long_wavelengths": 0.092, "birefringence_at_589_nm": 0.117, "abbe_number": null, "onset_of_direct_absorption_at_1_per_μm_eV": 2.67, "onset_above_band_gap_eV": 0.23, "onset_of_direct_absorption_at_10_per_μm_eV": 2.96, "direct_absorption_at_589_nm_per_μm": 0, "efficiency_of_an_ideal_solar_cell_0.5_μm_thick_by_direct_absorption_percent": 8.9}, "structure": {"cell": {"a": 6.512, "c": 6.392}, "sites": [["Mg", "1a", 0, 0, 0], ["Tc", "1b", 0, 0, 0.5], ["Br", "6k", 0.3122, 0, 0.2658]], "relaxed_in": "r²SCAN+rVV10", "starting_structure": "a calculated one from the Alexandria database"}, "ground_state": {"method": "r²SCAN+rVV10", "program": "dft", "energy_above_hull_meV_per_atom": 25, "magnetic_order": "antiferromagnetic"}, "notes_on_the_results": {"notes": ["Every transition is moved up by 0.93 eV, which makes the least direct gap 2.51 eV, as in HSE06. The band gap in HSE06 is 2.44 eV, and without phonons nothing is absorbed between the two.", "The transition across r²SCAN+rVV10's least direct gap is forbidden or nearly so: its Kane energy 2|p|²/m is under 0.01 eV. No transition at that point up to 3.0 eV higher has a mean Kane energy of 1 eV.", "Some polarisation reaches 1 per μm at 2.65 eV, and at 2.76 eV all of them do, a spread of 0.11 eV. By axis, it is first reached at 2.66 eV across c and 2.76 eV along c.", "Up to 10 eV, the mean ε₂, smoothed by 0.1 eV, has 5 peaks, of which the lowest in energy and the most prominent are 4.1 at 3.5 eV, 3.9 at 4.4 eV, 4.4 at 6.0 eV and 3.1 at 6.7 eV.", "The mean index rises by 0.2290 from 656 to 486 nm, for an Abbe number of 5.7, which doesn't count, since the crystal absorbs at or near those wavelengths.", "Sunlight (AM1.5G) offers 6.9 mA/cm² above the band gap of 2.44 eV, of which a film 500 nm thick on a mirror, with no reflection at its front, absorbs 4.5 by direct transitions. With only the radiative loss of a perfect absorber with that gap, a film's efficiency would be 8.9%.", "The order of its spins splits polarisations that the given structure makes alike, so the spread of the onsets is unsure, and the birefringence may owe something to that order.", "The remaining notes are on the crystal's structure and ground state.", "The crystal's relaxation began in space group C2/m with 8 atoms in the primitive cell, and ended within 0.03 Å of the higher symmetry of space group P-31m."]}, "run_times": {"this_property": ["HSE06 single point with band energies (16 atoms, 18 k-points, bands at 7 k-points, spin-polarised): 46 s on 16 vCPUs (AMD EPYC).", "r²SCAN+rVV10 single point with independent-particle optics (16 atoms, 90 k-points, 160 bands, k·p interpolation between the k-points, spin-polarised): 1.9 min on 16 vCPUs (Intel Xeon).", "r²SCAN+rVV10 single point with independent-particle optics (16 atoms, 90 k-points, 1 k-point for the optics, 40 empty bands, spin-polarised): 77 s on 16 vCPUs (Intel Xeon).", "Together these used 63 vCPU-minutes."]}}